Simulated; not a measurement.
{"formula": "V2Te2O9", "space_group": "Fdd2", "property": "Bader charges", "method": {"name": "r²SCAN, with Bader's analysis of the density", "program": "our DFT code", "known_error": "In our tests on over 100 crystals, our DFT code's and VASP's mean charges of an element differed by 0.01 e in the median, and by about 0.3 e at most, in perchlorates, where our DFT code's match a calculation with all the electrons."}, "notes": ["Sites are numbered by element in the order of the structure's list, and are given only where an element's atoms differ by 0.05 e or more.", "A Bader charge is not an oxidation state: in a salt it's usually smaller, and in an alloy it also counts how the atoms share the space.", "Our own script averages the atoms' charges, and gives any maximum of the density on a bond between two like atoms of a non-metal or metalloid to those atoms.", "The values leave out spin–orbit coupling.", "The remaining notes are on the crystal's structure and ground state.", "In our tests on thirteen oxides of pentavalent V, the gap in r²SCAN was from 13% narrower than the measured one to 30% wider, and more often wider."], "values": {"mean_charges_e": {"V": 2.32, "Te": 2.5, "O": -1.07}, "charges_of_unlike_sites_e": {"O1": -1.22, "O2": -1.21, "O3": -1.16, "O4": -1.02, "O5": -0.82}, "mean_basin_volumes_Å3": {"V": 6.5, "Te": 17.6, "O": 13.9}}, "structure": {"cell": {"a": 6.82, "b": 28.246, "c": 7.191}, "sites": [["V", "16b", 0.0518, 0.1594, 0], ["Te", "16b", 0.0668, 0.2024, 0.4535], ["O", "8a", 0, 0, 0.1203], ["O", "16b", 0.0036, 0.0961, 0.2053], ["O", "16b", 0.0221, 0.3055, 0.7089], ["O", "16b", 0.035, 0.108, 0.8248], ["O", "16b", 0.1053, 0.2022, 0.8634]], "relaxed_in": "r²SCAN", "starting_structure": "a measured one from the Crystallography Open Database"}, "ground_state": {"method": "r²SCAN", "program": "our DFT code", "energy_above_hull_meV_per_atom": 0, "magnetic_order": "none"}, "run_times": {"this_property": ["Our DFT code, r²SCAN single point with Bader charges (26 atoms, 128 k-points): 22 s on 16 vCPUs (AMD EPYC)."]}}